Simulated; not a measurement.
{"material": "amorphous SiO₂/largely crystalline HfO₂ with an oxide layer of 75% Dy and 25% Sn", "family": "dipole layers between amorphous silica and largely crystalline hafnia", "design": {"dopant": "Dy", "codopant": "Sn", "share": 25}, "added_cations_1e14_per_cm2": {"Dy": 5.44, "Sn": 1.81}, "method": "Learned potentials made this structure. NEP89 quenched the two films, and PET-MAD relaxed them, and then, with every mass set to 25 u, melted the middle of the stack at 5000 K, held it at 3200 K for 4.5 ps, cooled it to 1400 K in 9 ps and then to 100 K, and relaxed it. r²SCAN in our DFT code at 500 eV (PAW, Γ point, dipole correction) then relaxed it for up to 12 steps, towards 0.12 eV/Å. Atoms tagged 0 stayed where the potentials put them, and those tagged 2 moved as one body. The undoped stacks' and crystalline oxides' values were calculated beforehand in our DFT code, with the same PAW files. A threshold shift is the vacuum step of a blank, which is the same stack with a layer of HfO₂, less this stack's. The learned potential is poor for open 4f shells, so it melted Y in place of Dy, and only the DFT relaxation tells the two apart. There Dy is trivalent, with its 4f electrons held in the core, so their levels are left out of the gap.", "check_against_measurements": "This method missed its check: for six elements, differences between mean shifts were 0.32 V off, where 0.25 was allowed and predicting no change gives 0.44. That supports a large change's direction, and not its size. The other quantities are unchecked. Measured with Dy alone, in other stacks: about −0.25 V from a 1 nm cap, of which an unknown share reached the interface (Van Elshocht et al., Journal of Vacuum Science and Technology B 27, 209, 2009). No measured shift was compared for Sn.", "limits": "There is no silicon channel, gate metal or fixed charge, and the layer was put at the interface by hand. The potentials have no explicit long-range electrostatics. PET-MAD's energies favour large dipoles more than r²SCAN's do, so it probably exaggerates differences between layers. The slab's free faces can set its gap. The melt's height is fixed by an assumed volume for each oxide, which the added thickness mostly repeats.", "note": "This is one small glass. Its step scatters from glass to glass by 0.6 to 1.2 V, depending on the layer, so only the mean of many is a prediction. A state's shares are as our DFT code divides it among the atoms, and another division would give other shares.", "caution": "Some of these results are doubtful; see the notes after them.", "zero_of_the_shifts": "The blank only adds HfO₂ to HfO₂, which should shift nothing, yet its vacuum step lies 0.26 ± 0.05 V from that of the stack with no layer, for an unknown cause. So the zero of these shifts is unsure by about that much, and those from the blank were mostly more negative than the measured ones. This layer's mean shift is negative from the blank and positive from the stack with no layer, so the calculation doesn't show which way it moves a threshold.", "threshold_shift_of_all_cells_V": {"mean": -0.245, "standard_error": 0.073, "cells": 123, "mean_from_the_stack_with_no_layer": 0.01}, "r2SCAN": {"vacuum_step_hafnia_less_silica_eV": -0.215, "slab_gap_eV": 2.318, "highest_filled_state_shares": {"O": 0.93, "Si": 0.0, "Hf": 0.04, "Dy": 0.03, "Sn": 0.0}, "lowest_empty_state_shares": {"O": 0.49, "Si": 0.51, "Hf": 0.0, "Dy": 0.0, "Sn": 0.0}, "threshold_shift_V": -0.839, "largest_force_left_eV_per_angstrom": 0.108, "dopants": {"Dy": {"effective_coordination_number": 5.64, "oxygen_bond_angstrom": 2.255, "share_of_its_oxygens_on_Si": 0.45, "share_of_its_oxygens_on_Hf": 0.55}, "Sn": {"effective_coordination_number": 5.36, "oxygen_bond_angstrom": 2.062, "share_of_its_oxygens_on_Si": 0.45, "share_of_its_oxygens_on_Hf": 0.55}}, "Si_O_Si_bridges": 41, "oxygens_on_one_Si": 14, "O_O_bonds": 0}, "structure_from_the_learned_potentials": {"cell_angstrom": [10.5, 10.5, 29.0], "elements": "O Si O O O Si Si Si Si O O Si O O Si O O Si O O O Si O O O O O Si Si Si O O O O O Si O Si O Si O O O Si Si O O O Si Si O O Si O Si O O O O O O Si O O Si O O O O O O Si Hf O O Hf O Hf O Hf O O Hf O Hf O O O O O Hf Hf Hf O O Hf O O O Hf O Hf O Hf O O O O Hf Hf Hf Hf O Hf O O O Hf O O O O O Hf O Hf O O O O Hf O O O O Hf O O O O O Hf O O O Dy O O O O Dy O O Sn O O Sn Dy O Dy O Dy O O Dy", "tags": "000101101000011110101101111000110100010111000001100111101000011001010111222211211122221111112221221122221111221112222112212122111112211121222211111111111111111111111", "positions_angstrom": [[9.705, 2.914, 5.2], [5.353, 4.503, 6.61], [2.316, 9.972, 5.724], [4.945, 4.34, 10.63], [0.91, 6.389, 7.54], [8.988, 4.479, 10.525], [5.939, 8.841, 10.909], [0.956, 6.766, 5.941], [3.017, 7.467, 11.19], [6.154, 0.969, 7.806], [7.594, 1.298, 5.638], [10.492, 2.656, 8.35], [0.578, 3.699, 7.254], [7.395, 8.38, 10.277], [3.907, 1.875, 11.336], [1.925, 7.394, 9.945], [1.128, 10.139, 10.537], [9.18, 1.547, 5.976], [5.551, 10.097, 9.93], [6.654, 5.392, 6.231], [8.442, 8.675, 17.703], [1.841, 10.074, 12.112], [1.204, 1.643, 8.728], [9.962, 1.718, 15.095], [6.069, 1.058, 19.793], [9.473, 4.164, 16.414], [7.814, 3.383, 13.975], [7.882, 5.614, 7.236], [3.874, 9.891, 6.261], [2.011, 6.292, 8.726], [2.33, 8.539, 12.22], [6.327, 6.239, 9.8], [5.508, 2.968, 6.093], [3.132, 5.925, 11.693], [10.183, 0.298, 5.627], [0.75, 9.684, 6.19], [4.953, 0.424, 5.558], [7.732, 6.983, 9.532], [9.308, 1.839, 7.575], [5.298, 5.514, 15.488], [0.808, 10.483, 13.27], [2.897, 3.162, 11.421], [0.666, 5.363, 5.118], [6.073, 1.426, 6.24], [3.725, 6.947, 6.423], [9.153, 5.271, 6.392], [5.13, 4.514, 8.231], [2.365, 4.862, 9.434], [3.32, 4.59, 10.763], [10.303, 4.247, 5.933], [4.221, 5.457, 5.966], [9.885, 3.425, 9.593], [1.174, 0.1, 9.054], [7.503, 9.513, 15.037], [6.239, 4.642, 9.494], [3.804, 10.355, 7.825], [10.48, 9.765, 15.773], [2.442, 7.147, 5.487], [4.506, 8.368, 6.186], [0.769, 9.697, 7.823], [0.193, 8.203, 5.724], [7.378, 9.611, 16.736], [8.987, 6.098, 10.085], [7.91, 7.113, 7.887], [4.909, 0.551, 8.775], [4.522, 7.998, 10.88], [7.689, 4.542, 8.458], [4.148, 1.656, 9.698], [3.37, 6.848, 8.02], [6.314, 9.108, 12.495], [5.904, 9.245, 17.066], [0.513, 0.485, 14.854], [0.849, 6.492, 23.444], [0.84, 2.49, 21.876], [0.849, 5.015, 22.06], [4.347, 1.238, 23.456], [0.87, 0.98, 18.131], [0.892, 2.406, 19.737], [2.598, 5.341, 23.876], [9.529, 4.858, 18.42], [9.311, 7.143, 14.89], [7.837, 3.323, 18.248], [6.096, 3.901, 22.35], [6.099, 0.09, 23.882], [0.845, 1.235, 23.456], [7.845, 10.268, 22.062], [7.535, 6.096, 12.981], [2.482, 8.923, 20.287], [4.143, 10.335, 14.941], [2.629, 3.584, 20.142], [3.868, 1.636, 16.096], [6.186, 4.654, 18.371], [7.847, 6.491, 23.446], [4.343, 7.738, 21.868], [0.847, 10.27, 22.054], [7.967, 7.658, 19.685], [2.596, 2.532, 23.83], [7.842, 2.491, 21.87], [8.091, 0.56, 17.191], [4.362, 2.123, 19.747], [6.099, 7.781, 23.824], [7.846, 1.239, 23.454], [4.348, 10.266, 22.067], [2.597, 3.899, 22.354], [9.448, 1.144, 19.746], [9.63, 6.363, 20.025], [5.872, 7.071, 15.113], [4.164, 5.968, 16.558], [6.096, 9.153, 22.352], [9.596, 9.156, 22.34], [0.83, 3.146, 15.962], [0.294, 7.784, 16.203], [2.033, 7.746, 15.554], [4.347, 6.486, 23.451], [2.59, 7.784, 23.821], [9.589, 2.535, 23.832], [7.842, 7.741, 21.861], [0.776, 7.444, 19.689], [0.834, 3.721, 18.15], [9.598, 5.346, 23.874], [4.346, 5.015, 22.061], [2.572, 1.077, 20.1], [9.597, 7.786, 23.811], [2.429, 10.176, 18.662], [4.343, 2.487, 21.871], [2.595, 9.152, 22.346], [3.599, 8.598, 18.09], [6.132, 8.44, 20.135], [7.716, 6.027, 18.512], [4.632, 3.344, 18.178], [4.211, 7.647, 19.745], [9.598, 0.091, 23.872], [6.097, 5.339, 23.874], [9.535, 8.963, 20.105], [5.77, 1.856, 15.479], [7.685, 2.135, 19.867], [2.592, 0.089, 23.875], [4.938, 5.955, 19.151], [7.846, 5.018, 22.059], [0.849, 7.74, 21.857], [6.094, 2.532, 23.825], [9.595, 3.903, 22.355], [6.165, 3.651, 20.259], [0.318, 6.387, 17.763], [3.863, 0.868, 17.904], [4.141, 8.303, 16.007], [5.221, 1.955, 12.273], [2.818, 3.333, 16.382], [1.869, 1.229, 15.386], [9.675, 3.668, 20.18], [6.295, 4.145, 12.712], [6.439, 4.667, 16.326], [0.774, 8.89, 18.14], [7.489, 7.69, 14.084], [0.902, 4.366, 14.554], [7.367, 3.968, 10.66], [9.712, 10.272, 18.306], [5.83, 0.403, 13.836], [9.701, 4.408, 11.921], [7.826, 2.678, 15.976], [4.883, 4.769, 14.158], [9.43, 4.934, 13.935], [2.449, 6.424, 19.645], [3.083, 0.575, 11.917], [2.916, 4.845, 18.109]]}, "structure_after_r2SCAN": {"cell_angstrom": [10.5, 10.5, 29.0], "elements": "O Si O O O Si Si Si Si O O Si O O Si O O Si O O O Si O O O O O Si Si Si O O O O O Si O Si O Si O O O Si Si O O O Si Si O O Si O Si O O O O O O Si O O Si O O O O O O Si Hf O O Hf O Hf O Hf O O Hf O Hf O O O O O Hf Hf Hf O O Hf O O O Hf O Hf O Hf O O O O Hf Hf Hf Hf O Hf O O O Hf O O O O O Hf O Hf O O O O Hf O O O O Hf O O O O O Hf O O O Dy O O O O Dy O O Sn O O Sn Dy O Dy O Dy O O Dy", "tags": "000101101000011110101101111000110100010111000001100111101000011001010111222211211122221111112221221122221111221112222112212122111112211121222211111111111111111111111", "positions_angstrom": [[9.705, 2.914, 5.2], [5.353, 4.503, 6.61], [2.316, 9.972, 5.724], [4.882, 4.371, 10.598], [0.91, 6.389, 7.54], [8.939, 4.457, 10.508], [5.881, 8.799, 10.846], [0.956, 6.766, 5.941], [2.955, 7.482, 11.161], [6.154, 0.969, 7.806], [7.594, 1.298, 5.638], [10.492, 2.656, 8.35], [0.578, 3.699, 7.254], [7.357, 8.39, 10.227], [3.804, 1.88, 11.273], [1.876, 7.412, 9.913], [1.004, 10.12, 10.529], [9.18, 1.547, 5.976], [5.526, 10.109, 9.938], [6.654, 5.392, 6.231], [8.168, 8.657, 17.484], [1.735, 10.075, 12.084], [1.204, 1.643, 8.728], [9.755, 1.748, 14.919], [5.803, 1.042, 19.548], [9.223, 4.207, 16.187], [7.686, 3.378, 13.836], [7.882, 5.614, 7.236], [3.874, 9.891, 6.261], [2.011, 6.292, 8.726], [2.299, 8.564, 12.193], [6.304, 6.244, 9.773], [5.508, 2.968, 6.093], [3.059, 5.948, 11.675], [10.183, 0.298, 5.627], [0.75, 9.684, 6.19], [4.953, 0.424, 5.558], [7.716, 6.979, 9.527], [9.308, 1.839, 7.575], [4.992, 5.537, 15.254], [0.64, 10.458, 13.187], [2.825, 3.179, 11.384], [0.666, 5.363, 5.118], [6.073, 1.426, 6.24], [3.725, 6.947, 6.423], [9.153, 5.271, 6.392], [5.13, 4.514, 8.231], [2.34, 4.862, 9.416], [3.267, 4.611, 10.762], [10.303, 4.247, 5.933], [4.221, 5.457, 5.966], [9.859, 3.425, 9.574], [1.111, 0.104, 9.061], [7.284, 9.509, 14.862], [6.214, 4.643, 9.49], [3.804, 10.355, 7.825], [10.17, 9.812, 15.656], [2.442, 7.147, 5.487], [4.506, 8.368, 6.186], [0.769, 9.697, 7.823], [0.193, 8.203, 5.724], [7.115, 9.608, 16.537], [8.953, 6.089, 10.093], [7.91, 7.113, 7.887], [4.909, 0.551, 8.775], [4.454, 7.988, 10.786], [7.689, 4.542, 8.458], [4.105, 1.661, 9.651], [3.37, 6.848, 8.02], [6.221, 9.023, 12.438], [5.629, 9.274, 16.84], [0.289, 0.496, 14.744], [0.579, 6.455, 23.189], [0.571, 2.452, 21.62], [0.579, 4.978, 21.805], [4.077, 1.201, 23.201], [0.594, 0.968, 17.913], [0.633, 2.39, 19.497], [2.329, 5.304, 23.621], [9.279, 4.859, 18.198], [9.064, 7.202, 14.686], [7.597, 3.321, 18.009], [5.826, 3.864, 22.095], [5.829, 0.052, 23.627], [0.575, 1.198, 23.2], [7.575, 10.231, 21.806], [7.324, 6.071, 12.822], [2.216, 8.903, 20.031], [3.9, 10.39, 14.731], [2.38, 3.558, 19.878], [3.666, 1.694, 15.915], [5.933, 4.635, 18.131], [7.578, 6.454, 23.191], [4.074, 7.701, 21.613], [0.577, 10.233, 21.799], [7.703, 7.634, 19.445], [2.326, 2.494, 23.575], [7.572, 2.454, 21.615], [7.832, 0.551, 17.003], [4.094, 2.101, 19.496], [5.83, 7.744, 23.568], [7.576, 1.202, 23.199], [4.078, 10.229, 21.812], [2.327, 3.862, 22.099], [9.179, 1.116, 19.521], [9.379, 6.348, 19.774], [5.589, 7.085, 14.861], [3.816, 6.013, 16.259], [5.827, 9.116, 22.096], [9.326, 9.118, 22.085], [0.616, 3.181, 15.77], [0.05, 7.811, 16.001], [1.753, 7.905, 15.284], [4.078, 6.448, 23.196], [2.321, 7.747, 23.566], [9.32, 2.498, 23.577], [7.573, 7.704, 21.606], [0.532, 7.423, 19.453], [0.583, 3.714, 17.916], [9.328, 5.309, 23.619], [4.076, 4.978, 21.806], [2.308, 1.05, 19.87], [9.328, 7.749, 23.556], [2.165, 10.168, 18.421], [4.074, 2.45, 21.616], [2.326, 9.115, 22.091], [3.32, 8.58, 17.841], [5.862, 8.402, 19.877], [7.451, 6.007, 18.286], [4.384, 3.308, 17.898], [3.946, 7.627, 19.488], [9.328, 0.054, 23.617], [5.827, 5.302, 23.619], [9.27, 8.943, 19.858], [5.584, 1.86, 15.303], [7.42, 2.107, 19.618], [2.322, 0.052, 23.62], [4.638, 5.935, 18.829], [7.577, 4.981, 21.804], [0.579, 7.703, 21.602], [5.824, 2.495, 23.57], [9.325, 3.866, 22.1], [5.895, 3.629, 20.0], [0.102, 6.379, 17.522], [3.602, 0.859, 17.683], [3.877, 8.326, 15.77], [5.128, 1.948, 12.18], [2.591, 3.368, 16.146], [1.646, 1.217, 15.28], [9.415, 3.644, 19.93], [6.144, 4.103, 12.636], [6.14, 4.705, 16.099], [0.511, 8.88, 17.914], [7.234, 7.694, 13.882], [0.714, 4.454, 14.422], [7.313, 3.941, 10.625], [9.453, 10.25, 18.084], [5.64, 0.387, 13.718], [9.642, 4.365, 11.898], [7.64, 2.639, 15.807], [4.612, 4.754, 13.934], [9.214, 4.989, 13.864], [2.194, 6.405, 19.43], [2.956, 0.597, 11.843], [2.675, 4.85, 17.88]]}, "notes_on_the_results": {"known_limit": "Where our DFT code holds a lanthanide's 4f shell in the core, it uses pslibrary's PAW files with an added f projector. That projector was set by agreement with VASP, so a repeat in VASP isn't wholly independent. "}, "run_times": ["melt and quench of 2 cells with the learned potential PET-MAD, 64 runs (165 atoms): 2,145 to 5,283 s each on 4 vCPUs (AMD EPYC, Intel Xeon).", "r²SCAN relaxation in our DFT code, 126 runs (165 atoms): 118 to 1,327 s each on 16 vCPUs (AMD EPYC, Intel Xeon).", "HSE06 single point in our DFT code, 4 runs (165 atoms): 868 to 1,175 s each on 16 vCPUs (AMD EPYC, Intel Xeon)."]}